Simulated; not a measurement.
{"formula": "SrBi3Fe3TiO12", "space_group": "R3", "property": "magnetic ground state among collinear orders", "method": {"name": "r²SCAN+U (U = 2.5 eV on Fe and 1.4 eV on Ti)", "program": "dft", "known_error": "On oxides and halides with a U in our tests, it told rightly whether a magnet has a net moment or is an antiferromagnet in 158 of 184, missed measured ordered moments by 0.3 μB on average, and gave an order to 10 of 11 that really have none. Its competing phases and elements may have used one too. Put on one zero, their energies agreed within 0.13 meV per atom in nine of ten, but about one magnetic run in fifty ended in another state."}, "notes": ["The moments are spins alone, and a site's is that within a sphere whose radius is about 0.4 of its atom's shortest bond.", "A label such as Fe1 counts that element's sites, in the structure's order.", "The values with spin–orbit coupling rest on a further run, with no atom moved and the spins started along c. All the others leave it out.", "In our tests on oxides, the gap in r²SCAN with a U missed measured ones by 0.5 eV on average, and was about as often too wide as too narrow."], "caution": "Some of these results are doubtful; see the notes after them.", "values": {"magnetic_order": "antiferromagnetic", "kind_of_order_is_decided_in_this_method": true, "net_moment_μB_per_formula_unit": 0.0, "site_moments_μB": {"Fe1": [3.89, -3.89], "Fe2": [3.91, -3.91], "Fe3": [3.95, -3.95], "O1": [0.06, -0.06], "O2": [0.05, -0.05], "O3": [0.04, -0.04], "O4": [0.12, -0.12]}, "with_spin_orbit": {"sizes_of_spin_moments_μB": {"Fe": 3.91}}, "without_it_on_the_same_k_points": {"sizes_of_spin_moments_μB": {"Fe": 3.92}}, "list_of_orders": [{"order": "the ground state's order (spins opposed in all of the Fe1–Fe2 pairs at 4.01 Å, all of the Fe1–Fe3 pairs at 4.01 Å and all of the Fe2–Fe3 pairs at 5.52 Å)", "energy_meV_per_magnetic_atom": -141}, {"order": "spins opposed in all of the Fe1–Fe2 pairs at 4.01 Å, all of the Fe1–Fe3 pairs at 4.01 Å and none of the Fe2–Fe3 pairs at 5.52 Å", "energy_meV_per_magnetic_atom": -139}, {"order": "spins opposed in 2/3 of the Fe1–Fe2 pairs at 4.01 Å, 2/3 of the Fe1–Fe3 pairs at 4.01 Å and 1/3 of the Fe2–Fe3 pairs at 5.52 Å", "energy_meV_per_magnetic_atom": -101}, {"order": "parallel spins", "energy_meV_per_magnetic_atom": 0}]}, "structure": {"cell": {"a": 5.583, "c": 27.643}, "sites": [["Sr", "3a", 0, 0, -0.0003], ["Bi", "3a", 0, 0, 0.2378], ["Bi", "3a", 0, 0, 0.4873], ["Bi", "3a", 0, 0, 0.7373], ["Fe", "3a", 0, 0, 0.1281], ["Fe", "3a", 0, 0, 0.3762], ["Fe", "3a", 0, 0, 0.8796], ["Ti", "3a", 0, 0, 0.6237], ["O", "9b", 0, 0.5632, 0.2592], ["O", "9b", 0.1088, 0.3507, 0.8448], ["O", "9b", 0.1145, 0.7676, 0.0932], ["O", "9b", 0.1272, 0.3556, 0.3441]], "relaxed_in": "r²SCAN+U (U = 2.5 eV on Fe and 1.4 eV on Ti)", "starting_structure": "a calculated one from the Materials Project"}, "ground_state": {"method": "r²SCAN+U", "program": "dft", "energy_above_hull_meV_per_atom": 17}, "notes_on_the_results": {"notes": ["By their coarse meshes of k-points, the list's energies can be several meV off.", "Spins are opposed in all of the Fe1–Fe3 pairs at 3.99 Å and in all of the Fe1–Fe2 pairs at 3.99 Å. The spins form alternating (001) layers, 2.3 to 4.5 Å apart. The pairs that O bridges at over 140° are Fe–O–Fe at 3.99 Å (156 to 158°), all opposed.", "This is the lowest state found from 17 collinear starts. The list's distances and energies, per Fe, are from rougher runs with fewer k-points, on the structure relaxed from parallel spins. With the two compared states relaxed and with the full k-points, this state lies 147 meV per Fe below parallel spins. The list leaves out further states, from −99 up."]}}